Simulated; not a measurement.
{"material": "amorphous Al₆₁Si₂₆Ta₁₃ oxide", "nominal_atomic_percent": {"Al": 22.1, "O": 63.77, "Si": 9.42, "Ta": 4.71}, "how_its_cells_were_made": "The learned potential PET-MAD-S 1.6 cooled 6 melts of about 99 atoms (starting temperature 3700 to 4400 K) at 81 to 96 K/ps, with its pressure corrected to DFT's, to 45% of their starting temperature, and then to 300 K in a few ps. VASP, in r²SCAN+rVV10 without spin, then relaxed each glass's atoms and volume at 0 K. Springs kept the hot anions from pairing. So fast a quench leaves more disorder than a real glass has, and the composition may really crystallise or unmix.", "cells": 6, "density": {"method": "The volume that VASP's r²SCAN+rVV10 gave after the learned potential's quench.", "known_error": "It was 4% from the measured density (root mean square) in 45 oxide glasses and dense films.", "g_per_cm3": 3.8}, "thermal_conductivity": {"method": "Calculated by the harmonic theory of Allen and Feldman, in r²SCAN+rVV10 without spin, by our plane-wave PAW DFT code. That relaxed each cell's atoms again at its volume, to 0.003 eV/Å, and found its force constants by perturbation theory, at 500 eV and Γ. They were interpolated to 4×4×4 wavevectors, with the long-ranged forces of the Born charges. A mode's diffusivity sums its couplings to the others by the heat flux, and we gave that sum's delta function a Gaussian's standard deviation of 1.4 to 1.5 meV, which is four spacings of the lower half of the modes. The modes have Bose–Einstein statistics, and the structure is frozen at every temperature. Anharmonicity, the long free paths of sound waves, any electrons' heat and a film's interfaces are left out.", "known_error": "It usually reads low, and it failed its check on films. For about 55 bulk oxide glasses at room temperature, it gave a median 0.8 of the measured value, and 0.65 to 1.1 for eight in ten. About a quarter of those were measured as diffusivities, which we multiplied by our own heat capacities. For 19 oxide and nitride films the median was 0.8 too, but that range was 0.5 to 1.6, and it predicted the changes between one laboratory's films no better than assuming none. In–Zn and In–Ga–Zn oxides read 0.45 to 0.75, and no oxide of Hf or Zr could be checked. Other temperatures are nearly unchecked, and the cold values can be much lower still, as Si₃N₄'s was at 100 K.", "numerical_tests": "In tests on three to fourteen oxide cells each, other k-points, a higher cutoff or HSE06 moved the value at 300 K by under 2%. Twice the atoms moved Al₂O₃'s by 2%, and SiO₂'s by −1 ± 8%. VASP's force constants, with our own sum, agreed within 3% in two cells.", "at_300_k_w_per_m_k": 0.996, "its_standard_error_over_the_cells": 0.02, "by_cell_at_300_k_w_per_m_k": {"1": 0.945, "2": 1.07, "3": 0.945, "4": 0.949, "5": 1.03, "6": 1.03}, "thermal_diffusivity_at_300_k_mm2_per_s": 0.447, "by_temperature_w_per_m_k": {"100 K": 0.408, "150 K": 0.623, "200 K": 0.785, "250 K": 0.906, "300 K": 0.996, "400 K": 1.11, "500 K": 1.18, "600 K": 1.23}}, "minimum_thermal_conductivity": {"method": "Cahill and Pohl's formula, for comparison, with the speeds of sound from Voigt's averages of VASP's r²SCAN+rVV10 elastic constants. For those a learned potential proposed how the ions follow a strain.", "known_error": "For about 75 oxides and nitrides, the value at 300 K was a median 1.0 times the measured one, and 0.7 to 1.6 for eight in ten. Such cells' Young's moduli average about a fifth under the measured ones, so the speeds are probably a tenth low.", "longitudinal_and_transverse_speeds_km_per_s": [6.32, 3.59], "at_300_k_w_per_m_k": 1.2, "at_high_temperature_w_per_m_k": 1.4}, "thermodynamics": {"method": "Our harmonic sums over the same r²SCAN+rVV10 modes of our DFT code, at constant volume.", "known_error": "They weren't checked against measurements. They leave out anharmonicity, expansion, the glass transition and the configurational entropy.", "heat_capacity_j_per_g_k": {"100 K": 0.191, "150 K": 0.317, "200 K": 0.426, "250 K": 0.515, "300 K": 0.587, "400 K": 0.688, "500 K": 0.752, "600 K": 0.794}, "vibrational_entropy_at_300_k_j_per_k_and_mole_of_atoms": 14.3, "zero_point_energy_mev_per_atom": 92.0}, "vibrations": {"method": "Our sums over the same harmonic r²SCAN+rVV10 modes and Allen–Feldman diffusivities of our DFT code, with the cells pooled. A participation ratio is 1 where all atoms share a mode's energy equally.", "known_error": "They weren't checked against measurements. In four cells of various glasses, VASP's wavenumbers agreed within about 5 cm⁻¹ (root mean square). So small a cell describes the lowest band poorly, and overstates a localised mode's participation ratio.", "columns": ["per cent of the modes", "their mean diffusivity in mm²/s", "per cent of the conductivity at 300 K", "their mean participation ratio at Γ", "per cent of the infrared intensity at Γ, by the Born charges of every cell"], "by_wavenumber_per_cm": {"0 to 100": [4.5, 0.747, 11.5, 0.19, 0.4], "100 to 200": [11.6, 0.556, 21.4, 0.4, 1.6], "200 to 300": [14.3, 0.514, 22.8, 0.46, 4.1], "300 to 400": [13.8, 0.447, 17.1, 0.46, 8.1], "400 to 500": [11.8, 0.394, 11.2, 0.44, 10.7], "500 to 600": [10.6, 0.32, 6.8, 0.36, 14.0], "600 to 700": [9.1, 0.287, 4.3, 0.32, 13.8], "700 to 800": [7.7, 0.251, 2.5, 0.25, 14.1], "800 to 900": [5.3, 0.204, 1.1, 0.15, 10.7], "900 to 1000": [4.9, 0.173, 0.7, 0.11, 8.6], "1000 to 1100": [4.0, 0.148, 0.3, 0.09, 7.1], "1100 to 1200": [2.1, 0.141, 0.1, 0.05, 6.0], "1200 to 1300": [0.4, 0.072, 0.0, 0.03, 0.8]}}, "dielectric_response": {"method": "Perturbation theory in r²SCAN+rVV10 by our DFT code, on a shifted 2×2×2 mesh, with the ions' part from the harmonic modes at Γ. One soft mode can dominate that part in a cell, so these are medians over every cell.", "known_error": "These weren't themselves checked against measurements. In 356 oxide cells both constants were a median 2% above those of a method in VASP, whose static constant erred by about 25% against measured oxides. That one was 1.6 to 1.8 times too high for five of nine films with much La or Zr, and only 0.4 to 0.6 of the four highest measured constants, those of Nb₂O₅, SrTa₂O₆, LaLuO₃ and a bismuth borate.", "electronic_dielectric_constant": 2.84, "static_dielectric_constant": 7.97, "mean_born_charges_e": {"Al": 2.88, "O": -1.84, "Si": 3.29, "Ta": 4.87}}, "run_times": ["r²SCAN+rVV10 relaxation, perturbation theory with a field and Allen–Feldman sums in our DFT code, 6 runs (97 to 102 atoms): 359 to 816 s each on 16 vCPUs (AMD EPYC, Intel Xeon)."]}